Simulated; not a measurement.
{"material": "TaB₂ on CdSe(000-1)", "family": "semiconductors under one contact", "design": {"semiconductor": "CdSe", "face": "(000-1)", "contact": "TaB2"}, "name": "TaB₂ on CdSe(000-1)", "semiconductor": "CdSe", "semiconductor_face": "(000-1)", "contact": "TaB2", "contact_structure": "AlB₂ type", "contact_space_group": "P6/mmm", "spin": "none, so any magnetic order is left out", "terminating_element": null, "segregated_element": null, "method": "Periodic cells of alternating semiconductor and contact, each with two interfaces and its own orientation of the contact, which takes the strain. The learned potential PET-MAD chose each cell's endings and arrangement. Our DFT code then relaxed all but the semiconductor's middle in r²SCAN (PAW, 480 eV). A barrier joins r²SCAN's Fermi level to the bulk's HSE06 band edges through the electrostatic potential in that middle, with spin–orbit coupling in the valence edge. It is the named face's, and the interface energy is the mean of that face's and the opposite one's. The interface energy is against the bulk semiconductor and the strained contact, whose strain energy is the learned potential's, at the chemical potentials given, which are in the middle of any range that is left free, and against the pure element for any added atoms. That with no reservoir has each cell at the potentials that favour it least, of those that the two crystals allow. A relaxation has settled once its forces are under 0.12 eV/Å and the next step promises under 0.03 eV, or once they are under 0.35 eV/Å and two steps have gained under 0.03 eV.", "check_against_measurements": {"summary": "The calculated electron barriers were compared with 84 published values, for cleanly laid metals and a few silicides on 16 semiconductors, and their difference between two semiconductors under one contact was 0.42 eV off (root mean square), or 0.38 eV without two partly finished cases. Diamond, SiC, GaN and ZnO were then set aside, as their barriers had been 0.6 to 1.2 eV off in separate checks of changing the contact, and on the other eleven it was 0.30 eV off, against 0.58 eV for predicting none, with barriers that were 0.16 eV too low on average, and nearly 0.4 eV on ZnS, ZnTe and CdTe. The difference between two contacts on one III–V crystal was worse than predicting none, and so was that between two nitrides or other such compounds on Si or Ge. On Ge, counting a later comparison, six of the seven contacts that were calculated under 0.35 eV measure 0.49 to 0.60. The ordered alloys, InAs, GaSb, AlSb, AlP, BP, BAs, BeTe, CdSe, the polar faces of CdS, compound contacts on any of these but Si and Ge, hole barriers, interface energies and the effect of changing the face are unchecked.", "properties": {"electron barrier": {"bar": "missed, with an error in a change of 0.42 eV, against a bar of 0.40 and 1.50 for predicting no change, once two partly finished cases are counted", "least_change_taken_as_resolved": "0.45 eV"}}, "failed": {"a barrier's change between two contacts on one III–V crystal": "an error in a change of 0.22 eV, against a bar of 0.40 and 0.17 for predicting no change", "a barrier's change between two nitrides or other such compounds on Si or Ge": "an error in a change of 0.36 eV, against a bar of 0.40 and 0.26 for predicting no change"}}, "notes": ["on this polar face the barrier is rough, as the potential's slope in the semiconductor's middle is followed in a straight line to the face", "every interface is clean and at 0 K; the search lets the outer 3 to 4 Å of each crystal mix, which for a reactive metal can take up most or all of the contact, as that may be only 11 Å thick", "the search is short and can miss the lowest arrangement, and the barriers have no image lowering or band bending", "the k-mesh is shifted to leave out the zone's centre, so states at a band's very edge aren't sampled; a negative barrier means that the Fermi level lies in the band, and its size is rough", "VASP supplied the band edges' small steps from the k-mesh to the true extrema, and the spin–orbit shift", "the search could add or remove outer atoms, so the element that meets the contact needn't be the one that usually ends this face"], "caution": "Some of these results are doubtful; see the notes after them.", "electron_barrier_eV": 0.49, "hole_barrier_eV": 0.92, "hse06_band_gap_eV": 1.41, "interface_energy_J_per_m2": 1.03, "interface_energy_with_no_reservoir_J_per_m2": 2.02, "values_are": "means over the cells", "cells_without_a_result": 0, "barrier_standard_error_eV": 0.27, "barrier_standard_error_is": "from these cells' scatter", "chemical_potentials_against_the_elements_eV": {"Cd": -0.76, "Se": -0.76, "Ta": -1.02, "B": -0.51}, "cells": [{"contact_face": "(10-11)", "contact_strains_percent": [2.2, -2.6], "area_angstrom2": 65.4, "formula": "B59Cd26Se32Ta30", "electron_barrier_eV": 0.76, "hole_barrier_eV": 0.65, "interface_energy_J_per_m2": 1.29, "rough_electron_barrier_at_the_opposite_face_eV": -0.87, "depth_of_the_deepest_atom_whose_bonding_differs_from_the_bulks_angstrom": 3.4, "k_mesh": [4, 4, 1], "largest_force_eV_per_angstrom": 0.056, "relaxation_settled": true, "thickest_mixed_layer_angstrom": 0.0, "contact_atoms": 89, "contact_atoms_over_3.6_angstrom_from_the_semiconductors": 60, "structure_from_the_learned_potential": {"lattice_angstrom": [[8.692, 0.0, 0.0], [4.346, 7.528, 0.0], [0.995, 2.812, 38.866]], "species": ["B", "B", "B", "B", "B", "Ta", "Ta", "Ta", "Ta", "Ta", "B", "B", "B", "B", "B", "B", "B", "B", "B", "B", "Ta", "Ta", "Ta", "Ta", "Ta", "B", "B", "B", "B", "B", "Se", "Se", "Se", "Se", "Cd", "Cd", "Cd", "Cd", "Se", "Se", "Se", "Se", "Cd", "Cd", "Cd", "Cd", "Se", "Se", "Se", "Se", "Cd", "Cd", "Cd", "Cd", "Se", "Se", "Se", "Se", "Cd", "Cd", "Cd", "Cd", "Se", "Se", "Se", "Se", "Cd", "Cd", "Cd", "Cd", "Se", "Se", "Se", "Se", "Cd", "Cd", "Cd", "Cd", "Se", "Se", "Se", "Se", "Cd", "Cd", "Se", "Se", "Se", "Se", "B", "B", "B", "B", "Ta", "Ta", "Ta", "Ta", "Ta", "B", "B", "B", "B", "B", "B", "B", "B", "B", "B", "Ta", "Ta", "Ta", "Ta", "Ta", "B", "B", "B", "B", "B", "B", "B", "B", "B", "B", "Ta", "Ta", "Ta", "Ta", "Ta", "B", "B", "B", "B", "B", "B", "B", "B", "B", "B", "Ta", "Ta", "Ta", "Ta", "Ta", "B", "B", "B", "B", "B"], "cartesian_positions_angstrom": [[8.244, 2.199, -16.285], [2.159, 3.704, -16.285], [5.641, 0.689, -16.262], [4.766, 5.202, -16.259], [7.376, 6.708, -16.259], [1.806, 1.304, -15.976], [4.412, 2.816, -15.916], [12.231, 7.332, -15.915], [9.622, 5.832, -15.891], [7.012, 4.327, -15.883], [9.252, 3.464, -15.599], [4.053, 0.433, -15.576], [5.781, 6.448, -15.576], [6.657, 1.947, -15.566], [3.17, 4.954, -15.566], [3.493, 1.359, -14.11], [5.265, 7.392, -14.103], [6.116, 2.862, -14.071], [11.337, 5.883, -14.077], [8.735, 4.36, -14.05], [8.417, 2.008, -13.966], [2.246, 3.467, -13.959], [7.487, 6.531, -13.878], [5.769, 0.505, -13.888], [4.857, 4.991, -13.87], [1.899, 1.145, -13.573], [9.794, 5.546, -13.424], [4.542, 2.539, -13.429], [3.707, 7.084, -13.43], [7.172, 4.042, -13.419], [6.487, 5.138, -11.847], [9.179, 6.721, -11.867], [7.626, 0.771, -11.838], [3.72, 3.532, -11.828], [6.529, 3.839, -9.329], [4.249, 7.602, -9.347], [4.393, -0.102, -9.134], [11.034, 3.7, -9.163], [6.457, 1.353, -8.45], [8.787, 4.897, -8.458], [2.171, 1.175, -8.54], [4.397, 5.132, -8.456], [6.519, 1.255, -5.757], [8.692, 5.018, -5.757], [2.173, 1.255, -5.757], [4.346, 5.018, -5.757], [0.0, 0.0, -4.877], [2.173, 3.764, -4.877], [4.346, 0.0, -4.877], [6.519, 3.764, -4.877], [0.0, 0.0, -2.212], [2.173, 3.764, -2.212], [4.346, 0.0, -2.212], [6.519, 3.764, -2.212], [6.519, 1.255, -1.332], [8.692, 5.018, -1.332], [2.173, 1.255, -1.332], [4.346, 5.018, -1.332], [6.519, 1.255, 1.332], [8.692, 5.018, 1.332], [2.173, 1.255, 1.332], [4.346, 5.018, 1.332], [0.0, 0.0, 2.212], [2.173, 3.764, 2.212], [4.346, 0.0, 2.212], [6.519, 3.764, 2.212], [0.0, 0.0, 4.877], [2.173, 3.764, 4.877], [4.346, 0.0, 4.877], [6.519, 3.764, 4.877], [6.519, 1.255, 5.757], [8.692, 5.018, 5.757], [2.173, 1.255, 5.757], [4.346, 5.018, 5.757], [6.725, 1.206, 8.418], [8.773, 4.801, 8.438], [2.002, 1.334, 8.397], [4.188, 5.031, 8.436], [8.698, 7.479, 8.844], [4.396, 7.455, 9.441], [10.865, 3.707, 9.508], [6.462, 3.754, 9.451], [4.471, 0.547, 11.252], [6.314, 3.949, 12.039], [8.793, 5.507, 12.599], [1.046, 1.188, 12.628], [3.859, 2.632, 12.584], [11.45, 7.113, 12.624], [8.243, 6.717, 14.197], [6.508, 0.71, 14.207], [9.132, 2.258, 14.21], [5.647, 5.154, 14.298], [2.722, 1.269, 14.622], [4.446, 7.284, 14.645], [10.52, 5.753, 14.673], [5.362, 2.796, 14.689], [7.884, 4.274, 14.714], [6.673, 6.423, 14.834], [4.952, 0.388, 14.861], [7.553, 1.915, 14.858], [4.11, 4.936, 14.952], [10.124, 3.411, 14.966], [4.401, 1.356, 16.321], [6.143, 7.376, 16.328], [3.53, 5.873, 16.35], [9.591, 4.349, 16.36], [7.015, 2.836, 16.365], [3.151, 3.514, 16.602], [6.651, 0.46, 16.661], [8.377, 6.499, 16.673], [9.245, 1.969, 16.667], [5.772, 5.01, 16.707], [2.81, 1.107, 17.012], [4.547, 7.129, 17.032], [10.624, 5.611, 17.026], [5.41, 2.601, 17.037], [8.007, 4.109, 17.061], [4.839, 3.586, 18.414], [7.448, 5.097, 18.438], [10.058, 6.597, 18.415], [8.321, 0.579, 18.422], [2.24, 2.087, 18.399], [6.225, 7.23, 18.771], [4.491, 1.186, 18.777], [7.089, 2.701, 18.783], [9.695, 4.209, 18.771], [3.615, 5.722, 18.766], [5.863, 4.827, 19.127], [8.472, 6.334, 19.121], [6.737, 0.309, 19.116], [9.346, 1.818, 19.112], [3.258, 3.323, 19.088], [5.312, 5.795, 20.512], [7.917, 7.297, 20.524], [6.178, 1.272, 20.524], [8.786, 2.778, 20.511], [2.702, 4.289, 20.487], [2.345, 1.894, 20.847], [4.953, 3.395, 20.85], [7.562, 4.9, 20.862], [10.168, 6.407, 20.849], [8.431, 0.388, 20.857], [6.334, 7.033, 21.217], [4.593, 1.007, 21.222], [7.201, 2.511, 21.218], [9.807, 4.019, 21.193], [3.727, 5.529, 21.192]]}, "structure_relaxed_in_r2scan": {"lattice_angstrom": [[8.692, 0.0, 0.0], [4.346, 7.528, 0.0], [0.979, 2.857, 38.859]], "species": ["B", "B", "B", "B", "B", "Ta", "Ta", "Ta", "Ta", "Ta", "B", "B", "B", "B", "B", "B", "B", "B", "B", "B", "Ta", "Ta", "Ta", "Ta", "Ta", "B", "B", "B", "B", "B", "Se", "Se", "Se", "Se", "Cd", "Cd", "Cd", "Cd", "Se", "Se", "Se", "Se", "Cd", "Cd", "Cd", "Cd", "Se", "Se", "Se", "Se", "Cd", "Cd", "Cd", "Cd", "Se", "Se", "Se", "Se", "Cd", "Cd", "Cd", "Cd", "Se", "Se", "Se", "Se", "Cd", "Cd", "Cd", "Cd", "Se", "Se", "Se", "Se", "Cd", "Cd", "Cd", "Cd", "Se", "Se", "Se", "Se", "Cd", "Cd", "Se", "Se", "Se", "Se", "B", "B", "B", "B", "Ta", "Ta", "Ta", "Ta", "Ta", "B", "B", "B", "B", "B", "B", "B", "B", "B", "B", "Ta", "Ta", "Ta", "Ta", "Ta", "B", "B", "B", "B", "B", "B", "B", "B", "B", "B", "Ta", "Ta", "Ta", "Ta", "Ta", "B", "B", "B", "B", "B", "B", "B", "B", "B", "B", "Ta", "Ta", "Ta", "Ta", "Ta", "B", "B", "B", "B", "B"], "cartesian_positions_angstrom": [[8.242, 2.19, -16.29], [2.151, 3.692, -16.286], [5.625, 0.691, -16.27], [4.76, 5.198, -16.259], [7.371, 6.696, -16.26], [1.797, 1.302, -15.975], [4.396, 2.833, -15.942], [12.209, 7.339, -15.919], [9.611, 5.83, -15.9], [7.004, 4.323, -15.872], [9.24, 3.464, -15.598], [4.042, 0.439, -15.584], [5.764, 6.45, -15.584], [6.648, 1.956, -15.571], [3.153, 4.953, -15.567], [3.478, 1.368, -14.109], [5.247, 7.393, -14.101], [6.098, 2.853, -14.056], [11.329, 5.887, -14.075], [8.739, 4.335, -14.026], [8.372, 2.018, -13.948], [2.237, 3.5, -13.941], [7.459, 6.551, -13.873], [5.727, 0.526, -13.891], [4.838, 5.024, -13.858], [1.88, 1.15, -13.6], [9.789, 5.536, -13.433], [4.526, 2.537, -13.439], [3.703, 7.074, -13.432], [7.169, 4.026, -13.426], [6.474, 5.112, -11.831], [9.172, 6.728, -11.862], [7.661, 0.752, -11.802], [3.673, 3.518, -11.792], [6.518, 3.829, -9.324], [4.321, 7.592, -9.366], [4.424, -0.108, -9.133], [11.041, 3.687, -9.257], [6.496, 1.342, -8.425], [8.802, 4.879, -8.447], [2.214, 1.171, -8.488], [4.393, 5.127, -8.42], [6.519, 1.255, -5.757], [8.692, 5.018, -5.757], [2.173, 1.255, -5.757], [4.346, 5.018, -5.757], [0.0, 0.0, -4.877], [2.173, 3.764, -4.877], [4.346, 0.0, -4.877], [6.519, 3.764, -4.877], [0.0, 0.0, -2.212], [2.173, 3.764, -2.212], [4.346, 0.0, -2.212], [6.519, 3.764, -2.212], [6.519, 1.255, -1.332], [8.692, 5.018, -1.332], [2.173, 1.255, -1.332], [4.346, 5.018, -1.332], [6.519, 1.255, 1.332], [8.692, 5.018, 1.332], [2.173, 1.255, 1.332], [4.346, 5.018, 1.332], [0.0, 0.0, 2.212], [2.173, 3.764, 2.212], [4.346, 0.0, 2.212], [6.519, 3.764, 2.212], [0.0, 0.0, 4.877], [2.173, 3.764, 4.877], [4.346, 0.0, 4.877], [6.519, 3.764, 4.877], [6.519, 1.255, 5.757], [8.692, 5.018, 5.757], [2.173, 1.255, 5.757], [4.346, 5.018, 5.757], [6.668, 1.223, 8.442], [8.74, 4.856, 8.458], [1.99, 1.363, 8.416], [4.172, 5.038, 8.445], [8.661, 7.517, 8.925], [4.367, 7.48, 9.411], [10.834, 3.742, 9.496], [6.449, 3.778, 9.455], [4.439, 0.514, 11.38], [6.296, 4.031, 12.048], [8.815, 5.433, 12.559], [1.066, 1.164, 12.628], [3.855, 2.699, 12.593], [11.452, 7.076, 12.609], [8.258, 6.687, 14.182], [6.523, 0.693, 14.203], [9.153, 2.25, 14.219], [5.666, 5.143, 14.313], [2.75, 1.205, 14.615], [4.481, 7.221, 14.612], [10.533, 5.737, 14.677], [5.381, 2.742, 14.696], [7.931, 4.246, 14.716], [6.706, 6.397, 14.842], [4.962, 0.367, 14.832], [7.557, 1.902, 14.844], [4.137, 4.867, 14.95], [10.163, 3.392, 14.966], [4.421, 1.333, 16.303], [6.159, 7.35, 16.33], [3.543, 5.843, 16.337], [9.609, 4.332, 16.357], [7.034, 2.816, 16.365], [3.168, 3.488, 16.591], [6.657, 0.437, 16.65], [8.401, 6.489, 16.669], [9.265, 1.942, 16.667], [5.795, 4.972, 16.692], [2.815, 1.092, 17.005], [4.56, 7.105, 17.014], [10.646, 5.587, 17.034], [5.425, 2.588, 17.038], [8.024, 4.084, 17.065], [4.849, 3.579, 18.406], [7.465, 5.096, 18.423], [10.07, 6.591, 18.401], [8.319, 0.568, 18.401], [2.24, 2.075, 18.386], [6.23, 7.217, 18.769], [4.492, 1.184, 18.782], [7.101, 2.691, 18.8], [9.72, 4.185, 18.764], [3.628, 5.689, 18.77], [5.868, 4.833, 19.124], [8.483, 6.332, 19.11], [6.739, 0.306, 19.109], [9.342, 1.806, 19.104], [3.263, 3.313, 19.08], [5.302, 5.826, 20.513], [7.904, 7.327, 20.511], [6.162, 1.301, 20.507], [8.764, 2.804, 20.506], [2.69, 4.304, 20.482], [2.318, 1.935, 20.82], [4.928, 3.439, 20.832], [7.552, 4.935, 20.849], [10.145, 6.456, 20.808], [8.421, 0.404, 20.84], [6.326, 7.064, 21.222], [4.579, 1.035, 21.219], [7.181, 2.537, 21.219], [9.787, 4.042, 21.195], [3.71, 5.554, 21.195]]}}, {"contact_face": "(10-10)", "contact_strains_percent": [1.9, -5.7], "area_angstrom2": 98.1, "formula": "B99Cd41Se49Ta60", "electron_barrier_eV": 0.23, "hole_barrier_eV": 1.19, "interface_energy_J_per_m2": 0.76, "rough_electron_barrier_at_the_opposite_face_eV": -0.26, "k_mesh": [4, 2, 1], "largest_force_eV_per_angstrom": 0.046, "relaxation_settled": true, "thickest_mixed_layer_angstrom": 0.0, "contact_atoms": 159, "contact_atoms_over_3.6_angstrom_from_the_semiconductors": 121, "structure_from_the_learned_potential": {"lattice_angstrom": [[-4.346, 7.528, 0.0], [-8.692, -7.528, 0.0], [1.899, -1.755, 41.579]], "species": ["Ta", "Ta", "Ta", "Ta", "Ta", "Ta", "Ta", "Ta", "Ta", "Ta", "B", "B", "B", "B", "B", "B", "B", "B", "B", "B", "B", "B", "B", "B", "B", "B", "B", "B", "B", "Ta", "Ta", "Ta", "Ta", "Ta", "Ta", "Ta", "Ta", "Ta", "Ta", "Se", "Se", "Se", "Se", "Se", "Se", "Se", "Cd", "Cd", "Cd", "Cd", "Cd", "Cd", "Se", "Se", "Se", "Se", "Se", "Se", "Cd", "Cd", "Cd", "Cd", "Cd", "Cd", "Se", "Se", "Se", "Se", "Se", "Se", "Cd", "Cd", "Cd", "Cd", "Cd", "Cd", "Se", "Se", "Se", "Se", "Se", "Se", "Cd", "Cd", "Cd", "Cd", "Cd", "Cd", "Se", "Se", "Se", "Se", "Se", "Se", "Cd", "Cd", "Cd", "Cd", "Cd", "Cd", "Se", "Se", "Se", "Se", "Se", "Se", "Cd", "Cd", "Cd", "Cd", "Cd", "Cd", "Se", "Se", "Se", "Se", "Se", "Se", "Cd", "Cd", "Cd", "Cd", "Cd", "Se", "Se", "Se", "Se", "Se", "Se", "Ta", "Ta", "Ta", "Ta", "Ta", "Ta", "Ta", "Ta", "Ta", "Ta", "B", "B", "B", "B", "B", "B", "B", "B", "B", "B", "B", "B", "B", "B", "B", "B", "B", "B", "B", "B", "Ta", "Ta", "Ta", "Ta", "Ta", "Ta", "Ta", "Ta", "Ta", "Ta", "B", "B", "B", "B", "B", "B", "B", "B", "B", "B", "B", "B", "B", "B", "B", "B", "B", "B", "B", "B", "Ta", "Ta", "Ta", "Ta", "Ta", "Ta", "Ta", "Ta", "Ta", "Ta", "B", "B", "B", "B", "B", "B", "B", "B", "B", "B", "B", "B", "B", "B", "B", "B", "B", "B", "B", "B", "Ta", "Ta", "Ta", "Ta", "Ta", "Ta", "Ta", "Ta", "Ta", "Ta", "B", "B", "B", "B", "B", "B", "B", "B", "B", "B", "B", "B", "B", "B", "B", "B", "B", "B", "B", "B"], "cartesian_positions_angstrom": [[-8.921, -4.102, -16.449], [-3.269, 4.193, -16.443], [-5.008, -1.852, -16.42], [-6.304, 4.913, -16.424], [-1.124, 0.42, -16.421], [-5.888, -4.873, -16.402], [-8.058, -1.088, -16.39], [-11.086, -0.319, -16.398], [-7.185, 1.898, -16.386], [-4.103, 1.158, -16.376], [-4.365, 6.071, -15.535], [-6.086, 0.027, -15.504], [-2.167, 2.316, -15.521], [-6.979, -2.988, -15.506], [-9.995, -2.203, -15.517], [-8.291, 3.786, -15.507], [-7.869, -5.983, -15.51], [-3.025, -0.753, -15.5], [-5.206, 3.051, -15.486], [-9.153, 0.794, -15.416], [-10.428, -3.708, -14.721], [-12.657, 0.058, -14.681], [-7.43, -4.499, -14.663], [-6.568, -1.498, -14.637], [-4.77, 4.573, -14.642], [-3.476, -2.24, -14.58], [-8.716, 2.308, -14.55], [-5.615, 1.543, -14.536], [-9.569, -0.726, -14.507], [-4.57, -0.382, -13.826], [-11.54, -1.844, -13.829], [-6.754, 3.418, -13.808], [-5.463, -3.291, -13.766], [-3.62, 2.78, -13.764], [-9.412, -5.598, -13.762], [-8.52, -2.706, -13.743], [-1.469, -1.113, -13.737], [-7.569, 0.388, -13.704], [-10.706, 1.218, -13.638], [-2.763, 0.722, -12.284], [-12.499, -0.118, -12.001], [-10.523, -3.483, -11.98], [-7.034, -4.181, -11.932], [-5.952, -0.919, -11.761], [-5.622, 4.256, -11.746], [-8.861, 1.174, -11.659], [-8.753, -0.028, -9.295], [-4.499, -0.03, -9.444], [-6.473, -3.795, -9.276], [-6.526, 3.749, -9.254], [-10.83, -3.783, -9.199], [-13.046, -0.031, -9.213], [-10.913, 1.249, -8.39], [-4.336, -2.505, -8.469], [-8.653, -2.504, -8.455], [-6.564, 1.263, -8.431], [-4.31, 4.997, -8.403], [-2.257, 1.19, -8.53], [-10.865, 1.255, -5.757], [-4.346, -2.509, -5.757], [-8.692, -2.509, -5.757], [-6.519, 1.255, -5.757], [-4.346, 5.018, -5.757], [-2.173, 1.255, -5.757], [-8.692, 0.0, -4.877], [-6.519, 3.764, -4.877], [-6.519, -3.764, -4.877], [-4.346, 0.0, -4.877], [-10.865, -3.764, -4.877], [0.0, 0.0, -4.877], [-8.692, 0.0, -2.212], [-6.519, 3.764, -2.212], [-6.519, -3.764, -2.212], [-4.346, 0.0, -2.212], [-10.865, -3.764, -2.212], [0.0, 0.0, -2.212], [-10.865, 1.255, -1.332], [-4.346, -2.509, -1.332], [-8.692, -2.509, -1.332], [-6.519, 1.255, -1.332], [-4.346, 5.018, -1.332], [-2.173, 1.255, -1.332], [-10.865, 1.255, 1.332], [-4.346, -2.509, 1.332], [-8.692, -2.509, 1.332], [-6.519, 1.255, 1.332], [-4.346, 5.018, 1.332], [-2.173, 1.255, 1.332], [-8.692, 0.0, 2.212], [-6.519, 3.764, 2.212], [-6.519, -3.764, 2.212], [-4.346, 0.0, 2.212], [-10.865, -3.764, 2.212], [0.0, 0.0, 2.212], [-8.692, 0.0, 4.877], [-6.519, 3.764, 4.877], [-6.519, -3.764, 4.877], [-4.346, 0.0, 4.877], [-10.865, -3.764, 4.877], [0.0, 0.0, 4.877], [-10.865, 1.255, 5.757], [-4.346, -2.509, 5.757], [-8.692, -2.509, 5.757], [-6.519, 1.255, 5.757], [-4.346, 5.018, 5.757], [-2.173, 1.255, 5.757], [-10.799, 1.09, 8.408], [-4.344, -2.367, 8.432], [-8.621, -2.472, 8.442], [-6.583, 1.378, 8.346], [-4.239, 4.991, 8.353], [-2.321, 1.294, 8.474], [-6.434, -3.874, 9.115], [-4.438, 7.48, 9.2], [-8.593, -0.003, 9.376], [-6.448, 3.894, 9.305], [-4.541, 0.067, 9.472], [-2.136, 3.825, 9.475], [-6.502, 0.158, 11.532], [-6.241, -4.385, 11.669], [-0.517, -0.543, 11.76], [-5.684, 3.932, 11.836], [-2.654, 4.309, 12.037], [-8.083, 2.355, 12.201], [-8.68, -5.462, 12.222], [-7.687, -2.186, 12.246], [-3.33, 1.364, 12.635], [-10.416, -0.232, 12.636], [-4.176, -1.834, 12.646], [-2.306, -0.601, 14.33], [-5.164, 0.143, 14.335], [-3.517, 6.161, 14.342], [-8.364, 0.918, 14.338], [-7.476, 3.899, 14.338], [-7.058, -5.891, 14.331], [-6.136, -2.802, 14.335], [-9.186, -2.022, 14.344], [-1.39, 2.389, 14.357], [-4.37, 3.153, 14.376], [-6.343, 2.023, 15.143], [-5.505, 5.044, 15.149], [-0.289, 0.515, 15.17], [-8.107, -3.96, 15.158], [-5.089, -4.733, 15.169], [-7.216, -0.942, 15.182], [-2.44, 4.3, 15.196], [-10.285, -0.206, 15.291], [-4.191, -1.729, 15.299], [-3.313, 1.279, 15.314], [-5.076, 6.549, 16.061], [-6.784, 0.537, 16.061], [-5.932, 3.54, 16.073], [-7.671, -2.459, 16.079], [-8.543, -5.487, 16.08], [-4.622, -3.232, 16.11], [-9.847, 1.29, 16.111], [-10.726, -1.722, 16.115], [-2.891, 2.797, 16.131], [-3.752, -0.224, 16.15], [-6.588, -4.352, 16.985], [-7.883, 2.413, 16.992], [-9.624, -3.599, 16.992], [-3.98, 4.676, 17.004], [-1.793, 0.91, 17.028], [-5.716, -1.348, 17.028], [-2.664, -2.104, 17.027], [-11.809, 0.163, 17.025], [-4.85, 1.659, 17.032], [-8.755, -0.594, 17.029], [-6.803, 0.537, 17.92], [-2.89, 2.799, 17.941], [-5.932, 3.544, 17.92], [-4.627, -3.236, 17.932], [-7.669, -2.474, 17.921], [-10.718, -1.723, 17.935], [-5.062, 6.555, 17.921], [-3.757, -0.22, 17.955], [-9.843, 1.296, 17.931], [-8.54, -5.48, 17.919], [-6.373, 2.039, 18.832], [-2.457, 4.302, 18.836], [-5.493, 5.05, 18.834], [-4.192, -1.728, 18.845], [-7.236, -0.968, 18.838], [-10.282, -0.213, 18.835], [-0.283, 0.536, 18.839], [-3.324, 1.288, 18.846], [-9.409, 2.795, 18.831], [-8.105, -3.977, 18.826], [-7.449, 3.922, 19.733], [-3.545, 6.184, 19.734], [-2.233, -0.596, 19.74], [-5.283, 0.158, 19.739], [-8.321, 0.913, 19.734], [-7.021, -5.857, 19.73], [-1.366, 2.42, 19.732], [-4.415, 3.169, 19.734], [-6.15, -2.849, 19.732], [-9.189, -2.095, 19.73], [-6.367, 2.039, 20.645], [-2.458, 4.304, 20.642], [-5.499, 5.051, 20.645], [-4.193, -1.723, 20.65], [-7.235, -0.967, 20.645], [-10.28, -0.213, 20.641], [-0.284, 0.539, 20.641], [-3.326, 1.288, 20.647], [-9.408, 2.797, 20.642], [-8.106, -3.974, 20.637], [-5.933, 3.544, 21.544], [-10.717, -1.717, 21.54], [-5.066, 6.558, 21.546], [-3.757, -0.219, 21.551], [-6.802, 0.535, 21.548], [-9.845, 1.292, 21.539], [-8.542, -5.479, 21.536], [-2.893, 2.796, 21.54], [-4.628, -3.228, 21.545], [-7.67, -2.469, 21.541], [-2.669, -2.101, 22.457], [-11.806, 0.165, 22.444], [-1.802, 0.914, 22.445], [-4.846, 1.659, 22.452], [-7.885, 2.416, 22.448], [-6.585, -4.351, 22.442], [-9.626, -3.594, 22.441], [-3.983, 4.679, 22.448], [-5.713, -1.344, 22.456], [-8.755, -0.589, 22.448], [-5.932, 3.543, 23.351], [-10.72, -1.714, 23.353], [-5.071, 6.56, 23.352], [-3.749, -0.219, 23.371], [-6.802, 0.53, 23.363], [-9.841, 1.292, 23.34], [-8.544, -5.475, 23.333], [-2.896, 2.794, 23.34], [-4.632, -3.225, 23.356], [-7.669, -2.463, 23.35], [-5.499, 5.044, 24.264], [-10.288, -0.213, 24.244], [-0.287, 0.544, 24.246], [-3.321, 1.278, 24.264], [-6.371, 2.032, 24.26], [-9.41, 2.797, 24.25], [-8.106, -3.961, 24.242], [-2.465, 4.31, 24.239], [-4.189, -1.72, 24.263], [-7.238, -0.966, 24.28]]}, "structure_relaxed_in_r2scan": {"lattice_angstrom": [[-4.346, 7.528, 0.0], [-8.692, -7.528, 0.0], [1.914, -1.779, 41.631]], "species": ["Ta", "Ta", "Ta", "Ta", "Ta", "Ta", "Ta", "Ta", "Ta", "Ta", "B", "B", "B", "B", "B", "B", "B", "B", "B", "B", "B", "B", "B", "B", "B", "B", "B", "B", "B", "Ta", "Ta", "Ta", "Ta", "Ta", "Ta", "Ta", "Ta", "Ta", "Ta", "Se", "Se", "Se", "Se", "Se", "Se", "Se", "Cd", "Cd", "Cd", "Cd", "Cd", "Cd", "Se", "Se", "Se", "Se", "Se", "Se", "Cd", "Cd", "Cd", "Cd", "Cd", "Cd", "Se", "Se", "Se", "Se", "Se", "Se", "Cd", "Cd", "Cd", "Cd", "Cd", "Cd", "Se", "Se", "Se", "Se", "Se", "Se", "Cd", "Cd", "Cd", "Cd", "Cd", "Cd", "Se", "Se", "Se", "Se", "Se", "Se", "Cd", "Cd", "Cd", "Cd", "Cd", "Cd", "Se", "Se", "Se", "Se", "Se", "Se", "Cd", "Cd", "Cd", "Cd", "Cd", "Cd", "Se", "Se", "Se", "Se", "Se", "Se", "Cd", "Cd", "Cd", "Cd", "Cd", "Se", "Se", "Se", "Se", "Se", "Se", "Ta", "Ta", "Ta", "Ta", "Ta", "Ta", "Ta", "Ta", "Ta", "Ta", "B", "B", "B", "B", "B", "B", "B", "B", "B", "B", "B", "B", "B", "B", "B", "B", "B", "B", "B", "B", "Ta", "Ta", "Ta", "Ta", "Ta", "Ta", "Ta", "Ta", "Ta", "Ta", "B", "B", "B", "B", "B", "B", "B", "B", "B", "B", "B", "B", "B", "B", "B", "B", "B", "B", "B", "B", "Ta", "Ta", "Ta", "Ta", "Ta", "Ta", "Ta", "Ta", "Ta", "Ta", "B", "B", "B", "B", "B", "B", "B", "B", "B", "B", "B", "B", "B", "B", "B", "B", "B", "B", "B", "B", "Ta", "Ta", "Ta", "Ta", "Ta", "Ta", "Ta", "Ta", "Ta", "Ta", "B", "B", "B", "B", "B", "B", "B", "B", "B", "B", "B", "B", "B", "B", "B", "B", "B", "B", "B", "B"], "cartesian_positions_angstrom": [[-8.939, -4.092, -16.458], [-3.285, 4.194, -16.473], [-5.012, -1.824, -16.449], [-6.313, 4.944, -16.45], [-1.14, 0.433, -16.451], [-5.897, -4.846, -16.438], [-8.084, -1.075, -16.428], [-11.095, -0.309, -16.431], [-7.204, 1.926, -16.417], [-4.12, 1.183, -16.427], [-4.374, 6.082, -15.54], [-6.098, 0.051, -15.519], [-2.194, 2.297, -15.498], [-6.984, -2.972, -15.491], [-10.015, -2.183, -15.522], [-8.296, 3.814, -15.516], [-7.874, -5.967, -15.516], [-3.041, -0.701, -15.5], [-5.229, 3.07, -15.469], [-9.164, 0.805, -15.417], [-10.442, -3.694, -14.719], [-12.666, 0.072, -14.696], [-7.434, -4.487, -14.645], [-6.59, -1.472, -14.638], [-4.77, 4.59, -14.61], [-3.495, -2.22, -14.578], [-8.714, 2.329, -14.549], [-5.626, 1.552, -14.546], [-9.579, -0.706, -14.522], [-4.602, -0.37, -13.843], [-11.549, -1.832, -13.827], [-6.776, 3.444, -13.813], [-5.474, -3.274, -13.76], [-3.63, 2.796, -13.752], [-9.419, -5.594, -13.764], [-8.549, -2.693, -13.726], [-1.503, -1.083, -13.762], [-7.59, 0.402, -13.686], [-10.686, 1.239, -13.637], [-2.816, 0.715, -12.26], [-12.532, -0.096, -12.004], [-10.507, -3.523, -11.984], [-7.022, -4.189, -11.905], [-5.942, -0.973, -11.753], [-5.592, 4.156, -11.737], [-8.894, 1.059, -11.621], [-8.741, -0.058, -9.218], [-4.458, -0.065, -9.527], [-6.43, -3.799, -9.294], [-6.513, 3.685, -9.278], [-10.828, -3.811, -9.233], [-13.046, -0.049, -9.268], [-10.913, 1.24, -8.377], [-4.294, -2.523, -8.454], [-8.639, -2.551, -8.429], [-6.524, 1.209, -8.412], [-4.304, 4.981, -8.394], [-2.249, 1.17, -8.498], [-10.865, 1.255, -5.757], [-4.346, -2.509, -5.757], [-8.692, -2.509, -5.757], [-6.519, 1.255, -5.757], [-4.346, 5.018, -5.757], [-2.173, 1.255, -5.757], [-8.692, 0.0, -4.877], [-6.519, 3.764, -4.877], [-6.519, -3.764, -4.877], [-4.346, 0.0, -4.877], [-10.865, -3.764, -4.877], [0.0, 0.0, -4.877], [-8.692, 0.0, -2.212], [-6.519, 3.764, -2.212], [-6.519, -3.764, -2.212], [-4.346, 0.0, -2.212], [-10.865, -3.764, -2.212], [0.0, 0.0, -2.212], [-10.865, 1.255, -1.332], [-4.346, -2.509, -1.332], [-8.692, -2.509, -1.332], [-6.519, 1.255, -1.332], [-4.346, 5.018, -1.332], [-2.173, 1.255, -1.332], [-10.865, 1.255, 1.332], [-4.346, -2.509, 1.332], [-8.692, -2.509, 1.332], [-6.519, 1.255, 1.332], [-4.346, 5.018, 1.332], [-2.173, 1.255, 1.332], [-8.692, 0.0, 2.212], [-6.519, 3.764, 2.212], [-6.519, -3.764, 2.212], [-4.346, 0.0, 2.212], [-10.865, -3.764, 2.212], [0.0, 0.0, 2.212], [-8.692, 0.0, 4.877], [-6.519, 3.764, 4.877], [-6.519, -3.764, 4.877], [-4.346, 0.0, 4.877], [-10.865, -3.764, 4.877], [0.0, 0.0, 4.877], [-10.865, 1.255, 5.757], [-4.346, -2.509, 5.757], [-8.692, -2.509, 5.757], [-6.519, 1.255, 5.757], [-4.346, 5.018, 5.757], [-2.173, 1.255, 5.757], [-10.8, 1.078, 8.409], [-4.31, -2.36, 8.441], [-8.617, -2.458, 8.451], [-6.601, 1.36, 8.361], [-4.249, 4.996, 8.358], [-2.299, 1.288, 8.47], [-6.424, -3.867, 9.049], [-4.429, 7.485, 9.211], [-8.611, -0.008, 9.385], [-6.447, 3.884, 9.306], [-4.514, 0.084, 9.419], [-2.126, 3.82, 9.425], [-6.421, 0.169, 11.593], [-6.232, -4.39, 11.599], [-0.569, -0.531, 11.792], [-5.715, 3.946, 11.872], [-2.732, 4.33, 11.978], [-8.101, 2.336, 12.176], [-8.681, -5.422, 12.21], [-7.694, -2.202, 12.227], [-3.327, 1.374, 12.621], [-10.42, -0.227, 12.642], [-4.221, -1.824, 12.636], [-2.306, -0.601, 14.327], [-5.173, 0.163, 14.34], [-3.509, 6.14, 14.336], [-8.36, 0.915, 14.336], [-7.484, 3.904, 14.357], [-7.061, -5.896, 14.343], [-6.147, -2.8, 14.348], [-9.181, -2.033, 14.353], [-1.367, 2.388, 14.364], [-4.37, 3.165, 14.368], [-6.344, 2.03, 15.138], [-5.511, 5.042, 15.137], [-0.291, 0.501, 15.165], [-8.11, -3.965, 15.161], [-5.109, -4.733, 15.155], [-7.218, -0.926, 15.169], [-2.417, 4.292, 15.183], [-10.282, -0.214, 15.32], [-4.191, -1.724, 15.315], [-3.307, 1.28, 15.322], [-5.078, 6.543, 16.053], [-6.787, 0.543, 16.058], [-5.932, 3.541, 16.066], [-7.671, -2.458, 16.072], [-8.543, -5.49, 16.08], [-4.623, -3.238, 16.11], [-9.835, 1.292, 16.102], [-10.724, -1.732, 16.125], [-2.889, 2.799, 16.123], [-3.755, -0.221, 16.144], [-6.582, -4.355, 17.021], [-7.884, 2.412, 17.013], [-9.632, -3.607, 17.035], [-3.98, 4.673, 17.023], [-1.786, 0.902, 17.053], [-5.73, -1.348, 17.057], [-2.665, -2.101, 17.064], [-11.809, 0.161, 17.05], [-4.857, 1.659, 17.057], [-8.75, -0.598, 17.066], [-6.803, 0.538, 17.934], [-2.885, 2.794, 17.955], [-5.936, 3.54, 17.937], [-4.632, -3.236, 17.945], [-7.668, -2.477, 17.934], [-10.718, -1.726, 17.949], [-5.06, 6.551, 17.94], [-3.76, -0.223, 17.964], [-9.844, 1.293, 17.944], [-8.541, -5.484, 17.932], [-6.376, 2.039, 18.846], [-2.459, 4.301, 18.846], [-5.488, 5.044, 18.848], [-4.193, -1.73, 18.852], [-7.233, -0.971, 18.855], [-10.28, -0.219, 18.846], [-0.278, 0.534, 18.85], [-3.325, 1.288, 18.852], [-9.404, 2.791, 18.841], [-8.103, -3.981, 18.84], [-7.446, 3.919, 19.756], [-3.549, 6.178, 19.759], [-2.227, -0.599, 19.76], [-5.294, 0.154, 19.764], [-8.317, 0.911, 19.764], [-7.023, -5.863, 19.75], [-1.364, 2.417, 19.758], [-4.418, 3.164, 19.761], [-6.154, -2.854, 19.756], [-9.175, -2.096, 19.756], [-6.371, 2.034, 20.66], [-2.456, 4.3, 20.656], [-5.499, 5.048, 20.662], [-4.197, -1.728, 20.663], [-7.234, -0.973, 20.659], [-10.276, -0.216, 20.654], [-0.284, 0.537, 20.657], [-3.32, 1.282, 20.663], [-9.407, 2.794, 20.658], [-8.105, -3.979, 20.658], [-5.936, 3.537, 21.576], [-10.711, -1.724, 21.576], [-5.063, 6.555, 21.571], [-3.757, -0.224, 21.578], [-6.802, 0.532, 21.585], [-9.843, 1.29, 21.573], [-8.535, -5.484, 21.573], [-2.891, 2.79, 21.57], [-4.625, -3.231, 21.577], [-7.671, -2.476, 21.577], [-2.678, -2.106, 22.465], [-11.8, 0.162, 22.462], [-1.804, 0.913, 22.463], [-4.844, 1.656, 22.472], [-7.888, 2.408, 22.476], [-6.582, -4.359, 22.476], [-9.629, -3.597, 22.476], [-3.98, 4.672, 22.462], [-5.707, -1.353, 22.482], [-8.757, -0.596, 22.473], [-5.928, 3.538, 23.384], [-10.73, -1.717, 23.405], [-5.069, 6.553, 23.375], [-3.739, -0.223, 23.418], [-6.799, 0.524, 23.396], [-9.841, 1.283, 23.386], [-8.541, -5.485, 23.372], [-2.895, 2.792, 23.381], [-4.629, -3.232, 23.395], [-7.672, -2.469, 23.384], [-5.499, 5.045, 24.292], [-10.278, -0.215, 24.282], [-0.288, 0.53, 24.286], [-3.324, 1.278, 24.299], [-6.37, 2.032, 24.293], [-9.404, 2.791, 24.294], [-8.105, -3.971, 24.282], [-2.466, 4.295, 24.28], [-4.186, -1.726, 24.297], [-7.233, -0.973, 24.309]]}}], "notes_on_the_results": {"notes": ["in cells 1 and 2 the two interfaces together are rich in the semiconductor's anions, as the search could choose among a face's endings and add atoms; a real contact with fewer to draw on could have another barrier", "the search could add or remove atoms at the chemical potentials given, as if from a reservoir, and the interface energy includes what that gained; had the two crystals been their only source, with pure elements left over, the same cells would give 2.02 J/m², or less if those elements reacted in turn", "the calculated gap is 0.2 to 0.4 eV narrower than the measured one"]}, "run_times": ["structure search with the learned potential PET-MAD, 4 runs (147 to 249 atoms): 622 to 994 s each on 16 vCPUs (Intel Xeon).", "r²SCAN relaxation in our DFT code (147 atoms): 201 s on 16 vCPUs (AMD EPYC).", "r²SCAN single point in our DFT code (147 atoms): 703 s on 16 vCPUs (AMD EPYC).", "r²SCAN relaxation in our DFT code (249 atoms): 850 s on 60 vCPUs (AMD EPYC).", "r²SCAN single point in our DFT code (249 atoms): 219 s on 60 vCPUs (AMD EPYC)."]}